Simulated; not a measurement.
{"defect": "a dangling bond on Si, backed by two N and one O", "passivant": "Al in place of the Si", "place": "0.7 Å into the amorphous Si₃N₄ from interface 2, Si₃N₄ under SiO₂", "stack": "SiO₂ on Si₃N₄", "series": ["one dangling bond's passivants (at H93, a dangling bond on Si, backed by two N and one O) in a stack of SiO₂ on Si₃N₄, by the passivant", "Al in place of the Si on the dangling bonds in a stack of SiO₂ on Si₃N₄"], "model": "The clean cell has 264 atoms and is 11.3 × 11.3 Å in the plane. It repeats 14 Å of amorphous Si₃N₄ and 12 Å of amorphous SiO₂, with no vacuum. The two glasses are one small, fully bonded network, of about 2.8 g/cm³ in the nitride and 2.3 in the oxide. 7% of the nitride's atoms are H, which its band edges and permittivity leave out. The cell is one of 48 networks that were annealed by switching bonds under a model of springs, with 11 H atoms on chosen sorts of site. The learned potential PET-MAD relaxed the lowest, and r²SCAN chose among eight for a low energy, a clean gap and a usual density. The cell was aged until 47 anneals and pushes with PET-MAD proposed nothing that r²SCAN put 0.01 eV lower. r²SCAN then relaxed its atoms and its period. A real interface has many local structures, and this is only one.", "method": "Plane-wave PAW DFT in our DFT code, with waves that fade out about a cutoff of 510 eV and end at 561, the one k-point (¼, ¼, ¼) and 0.01 eV of Gaussian smearing. The meta-GGA r²SCAN and the screened hybrid HSE06 each relaxed all the atoms, at a fixed lattice. The learned potential PET-MAD, which knows no charge, relaxed 12 starts of the bare defect and 28 with the passivant, and proposed their forms. Rough neutral single points, and then the relaxed states' orbitals, suggested which charges could be stable with the Fermi level between about -1.6 and 5.1 eV on HSE06's scale below. No charge past ±4 was tried, nor past ±2 in a cell that differs from the clean one only by an O atom or an added H. r²SCAN relaxed the likeliest forms, and any that were built by rule, with the charge +1, 0, −1 or −2 when bare and 0, −1 or −2 with the passivant. HSE06 relaxed the lowest of them, and further starts. Each charge's lowest state was then solved again with a free spin and a search for lower electronic states. A charge counts only if it stays at the defect, and its periodic images are removed by this study's own solution of Komsa and Pasquarello's model for layered dielectrics. The single points are only of the charges that HSE06 holds. So small a cell can't show a shallow level. A layer's band edges are calculated apart, in the same functional on a k-mesh, and lined up by the potential at its inner atoms. They are the bulk material's, and lack a thin layer's confinement, though a monolayer's are those of the lone sheet. A crystal's have r²SCAN's shift from spin–orbit coupling, which nothing else has, and a glass's lie in the tails of its bands. No energy has vibrations or temperature.", "known_errors": "Against 10 measured activation energies of H₂'s reaction with dangling bonds and of the H's loss, with zero-point terms, HSE06 was 0.35 eV off on average (16% of their size). That missed our marks, but beat predicting no change between like cases. The others' mean misses were: HISS 0.36 eV (17%), r²SCAN 0.39 eV (18%). At the Si and Ge of a channel, its barriers counted from H₂ in the gas were on average 0.33 eV too low (21%), and its energies to free an H atom 0.48 eV too high (18%). Some of the measured barriers count from H₂ dissolved in the oxide, which could move that first error by 0.1 eV (6%) either way. Those are all in Si, SiGe, SiC or SiO₂, and no other material's, passivant's or step's energy was checked. r²SCAN's anharmonic X–H stretches were on average 2.6% from 12 measured ones, some of them on free surfaces. That failed our check, as it did no better between like cases than predicting no change. Against 10 measured levels of dangling bonds at Si and SiC under SiO₂, HSE06 was 0.58 eV off on average (28% of the gap). That failed our check, as it did no better between like cases than predicting no change. On Si its +1/0 levels were on average 0.31 eV too low (28%), and its 0/−1 levels 0.13 eV too high (12%). On SiC those of a C adatom over a second-layer C, which may not be the measured centre, were 2.01 eV too high (62%). Against 46 measured levels of main-group defects in bulk crystals, placed in the middle of such stacks' channels, HSE06 gave a value for 43, and was 0.13 eV off on average (7% of the gap). That missed our marks, but beat predicting no change between like cases. Against 24 measured levels of transition metals placed likewise, HSE06 was 0.18 eV off on average (13% of the gap). That passed our check. Against 9 measured levels in insulators, which are less surely assigned, HSE06 gave a value for 7, and was 0.54 eV off on average (8% of the insulator's calculated gap), mostly too low. That missed our marks, but beat predicting no change between like cases. Against 36 measured valence offsets at insulators, HSE06 was 0.73 eV off on average (36% of their size), mostly too low. That missed our marks, but beat predicting no change between like cases. HSE06's isotropic hyperfine couplings were a median of 22% from 9 measured ones. That missed our marks, but beat predicting no change between like cases. This stack's HSE06 barrier for holes from amorphous Si₃N₄ into amorphous SiO₂, as a mean over its interfaces, is 0.28 eV (11%) under one laboratory's measurement. At the nitride's K centre (a dangling bond on Si with three N behind it), HSE06 had the neutral's spin on that Si, as measured, at 6 of 6 sites, and the measured negative U at 2 of 6 sites (with no value at 1). The mean of its two levels was 1.22 eV too low (27% of the gap). This is no independent check. A 4×4 k-mesh moved r²SCAN's formation energies of seven defects by up to 0.03 eV (about 1%) in a stack on Si that is 12 Å wide, and a Si vacancy's by 0.18 eV (about 5%) in one of 11 Å. The search for forms had one round unless the method says two, and it can miss a lower one, above all in a glass. After one round, a harder search put some charge over 0.1 eV lower in r²SCAN in 18 of 70 random defects, by 0.55 eV on average (19% of those formation energies) and up to 1.3. After two, a third round did so in 8 of 50 others, by 0.47 eV on average (23% of those formation energies) and up to 1.0. A state with fewer than two unpaired electrons had our DFT code's light search for lower electronic states, and its standard one lowered none of 180 such states. In 139 defects, VASP's r²SCAN levels on the same structures differed by 0.02 eV on average (0.8% of the first layer's HSE06 gap). In 73 cases drawn at random, a wider search from another seed found a passivated form over 0.1 eV lower in r²SCAN for 21, by up to 3.44 eV (74% of its binding energy). In 69 cases, VASP's r²SCAN binding energy on the same structures differed by 0.03 eV on average (0.5%).", "notes": ["Bare: In charge +1 it lies 1.9 Å into the amorphous Si₃N₄ from interface 2, Si₃N₄ under SiO₂.", "With the passivant: In HSE06 these atoms have left their sites in the clean stack, by up to 1.8 Å: in charge 0, Al265. The energies and levels of such a charge include that rearrangement.", "With the passivant: A level within about 1 eV of an edge of amorphous Si₃N₄ may be that of a carrier which the glass traps by itself, beside the defect.", "With the passivant: At a level outside the gap of amorphous Si₃N₄, one of the two charges would in time give its carrier to those bands. It stays at the defect here, since this thin cell's gap is wider or its own atoms hold it.", "With the passivant: In HSE06's charge 0 and −1 the substitute has changed its bonds, so that the defect left the site at which it was made. Such a charge's energies and levels include that rearrangement."], "conventions": "Edges, levels and orbitals count from each functional's own valence edge of amorphous Si₃N₄, where that layer comes nearest to the bare defect. A built-in field makes that edge vary with depth, which moves any energy that changes the charge. A binding energy is what it takes to remove the passivant, and a reaction energy is negative where passivation gives energy off. A solid element has its r²SCAN structure, a dense k-mesh, and no spin unless it's Cr, Mn, Fe, Co or Ni. A hybrid's energy for a metal is a doubtful zero, as the program often warned there of an unstable state, and its search lowered Co and Ni by 0.1 to 0.3 eV an atom. An energy at an edge or at mid-gap has the Fermi level there in amorphous Si₃N₄, and each defect in its lowest held charge. Atoms keep their numbers in the clean stack, added ones follow those, and z runs across the layers. Each near atom is at its periodic image nearest the defect, so a bond may cross the cell's edge. An IAO charge is an atom's charge in our DFT code's intrinsic atomic orbitals.", "band_edges_eV": {"HSE06": {"amorphous Si₃N₄": {"valence": 0.0, "conduction": 4.44}, "amorphous SiO₂": {"valence": -2.33, "conduction": 5.14}}, "HISS": {"amorphous Si₃N₄": {"valence": 0.0, "conduction": 5.27}, "amorphous SiO₂": {"valence": -2.54, "conduction": 6.0}}, "TASK": {"amorphous Si₃N₄": {"valence": 0.0, "conduction": 4.51}, "amorphous SiO₂": {"valence": -2.29, "conduction": 6.21}}, "r²SCAN": {"amorphous Si₃N₄": {"valence": 0.0, "conduction": 3.55}, "amorphous SiO₂": {"valence": -2.11, "conduction": 4.26}}}, "reaction_energy_at_mid-gap_eV": {"exchanging atoms with fcc Al and Si": {"HSE06": -1.97, "HISS": -1.93, "r²SCAN": -2.0}}, "effect on the gap of amorphous Si₃N₄": {"bare, it has a deep level in the gap; with the passivant, it has a deep level in the gap": ["HSE06", "HISS", "TASK", "r²SCAN"]}, "lowest_held_charges_as_the_Fermi_level_rises_through_that_gap": {"bare": {"HSE06": ["+1", "0", "−1"], "HISS": ["+1", "0", "−1"], "TASK": ["+1", "0", "−1"], "r²SCAN": ["+1", "0", "−1"]}, "passivated": {"HSE06": ["0", "−1"], "HISS": ["0", "−1"], "TASK": ["0", "−1"], "r²SCAN": ["0", "−1"]}}, "charge_transition_levels_eV": {"bare": {"+1/0": {"HSE06": 2.04, "HISS": 2.4, "TASK": 1.44, "r²SCAN": 1.23}, "0/−1": {"HSE06": 2.37, "HISS": 3.03, "TASK": 1.94, "r²SCAN": 1.71}}, "passivated": {"0/−1": {"HSE06": 3.82, "HISS": 4.33, "TASK": 3.48, "r²SCAN": 3.1}, "−1/−2": {"HSE06": 4.59, "HISS": 5.3, "TASK": 4.78}}}, "agreement_of_the_functionals": {"all_give_the_reaction_with_the_elements_one_sign": true}, "bare_at_mid-gap_in_HSE06": [{"charge": "0", "net_spin_moment_mu_B": 1, "atoms": [{"atom": "Si92", "bonds_angstrom": {"O260": 1.639, "N37": 1.697, "N3": 1.844}, "bond_angles_degrees": [88.9, 113.8, 115.3], "iao_charge": 1.2, "iao_charge_in_the_clean_stack": 1.37}], "largest_move_of_a_host_atom_angstrom": {"within 5 Å": 0.05, "beyond": 0.03}, "hirshfeld_spins": {"Si92": 0.62}, "hyperfine_couplings_MHz": [{"atom": "Si92", "isotope": "Si-29", "isotropic": -1103.6, "principal_values": [-1223.1, -1044.6, -1043.2]}, {"atom": "O260", "isotope": "O-17", "isotropic": -47.3, "principal_values": [-75.6, -33.8, -32.6]}, {"atom": "N37", "isotope": "N-14", "isotropic": 32.1, "principal_values": [28.9, 29.4, 37.9]}, {"atom": "N3", "isotope": "N-14", "isotropic": 22.9, "principal_values": [18.7, 18.8, 31.2]}], "localised_orbitals": [{"eV": 0.72, "spin": "up", "filling": 1.0, "share_on_the_near_atoms": 0.92, "largest_shares": {"Si92": 0.53, "N3": 0.11, "O260": 0.09, "N37": 0.08}}, {"eV": 3.75, "spin": "down", "filling": 0.0, "share_on_the_near_atoms": 0.9, "largest_shares": {"Si92": 0.54, "O260": 0.08}}], "included_correction_for_periodic_images_eV": 0.0}], "passivated_in_HSE06": [{"charge": "0", "net_spin_moment_mu_B": 0, "atoms": [{"atom": "Al265", "bonds_angstrom": {"O260": 1.695, "N37": 1.808, "O250": 1.94, "N57": 2.2}, "bond_angles_degrees": [74.2, 86.4, 99.2, 118.3, 122.9, 137.8], "iao_charge": 1.27}], "new_bonds_angstrom": {"N37–Al265": 1.81, "N57–Al265": 2.2, "O250–Al265": 1.94, "O260–Al265": 1.7}, "largest_move_of_a_host_atom_angstrom": {"within 5 Å": 0.85, "beyond": 0.22}, "included_correction_for_periodic_images_eV": -0.01, "near_atoms_angstrom": {"Al265": [0.0, 0.0, 0.0], "O260": [1.52, -0.7, -0.24], "N37": [-1.41, -0.91, 0.68], "O250": [-0.86, 1.7, -0.33], "N57": [1.03, 1.45, 1.3], "O215": [-0.69, 0.18, -2.2], "Si130": [-1.81, 1.27, -1.67], "Si132": [-0.07, 2.74, 0.78], "Si117": [-1.98, -0.13, 2.11], "Si158": [0.89, 0.67, 2.88], "Si101": [2.41, -1.98, 0.27], "N38": [-0.59, -0.06, 3.12], "O198": [-3.16, 0.7, -1.0], "Si172": [-2.12, -2.43, 1.3], "O203": [1.18, -1.48, -2.99], "Si187": [-0.02, -0.6, -3.54], "N51": [-2.91, 1.29, 1.72]}}, {"charge": "−1", "net_spin_moment_mu_B": 1, "atoms": [{"atom": "Al265", "bonds_angstrom": {"O260": 1.757, "N37": 1.795, "O215": 2.161}, "bond_angles_degrees": [101.1, 107.0, 113.5], "iao_charge": 0.82}], "new_bonds_angstrom": {"N37–Al265": 1.79, "O215–Al265": 2.16, "O260–Al265": 1.76}, "largest_move_of_a_host_atom_angstrom": {"within 5 Å": 0.92, "beyond": 0.15}, "hirshfeld_spins": {"Al265": 0.59}, "hyperfine_couplings_MHz": [{"atom": "Al265", "isotope": "Al-27", "isotropic": 1255.5, "principal_values": [1209.7, 1210.4, 1346.3]}, {"atom": "O215", "isotope": "O-17", "isotropic": -55.1, "principal_values": [-63.7, -50.9, -50.8]}, {"atom": "O260", "isotope": "O-17", "isotropic": -32.9, "principal_values": [-50.5, -24.4, -23.9]}, {"atom": "N37", "isotope": "N-14", "isotropic": 36.3, "principal_values": [33.7, 33.9, 41.2]}], "localised_orbitals": [{"eV": 2.58, "spin": "up", "filling": 1.0, "share_on_the_near_atoms": 0.91, "largest_shares": {"Al265": 0.58}}, {"eV": 5.14, "spin": "down", "filling": 0.0, "share_on_the_near_atoms": 0.63, "largest_shares": {"Al265": 0.33}}], "included_correction_for_periodic_images_eV": 0.07}, {"charge": "−2", "net_spin_moment_mu_B": 0, "atoms": [{"atom": "Al265", "bonds_angstrom": {"N37": 1.867, "O260": 1.878}, "bond_angles_degrees": [100.1], "iao_charge": 0.31}], "new_bonds_angstrom": {"N37–Al265": 1.87, "O260–Al265": 1.88}, "largest_move_of_a_host_atom_angstrom": {"within 5 Å": 0.97, "beyond": 0.16}, "localised_orbitals": [{"eV": 4.13, "spin": "both", "filling": 1.0, "share_on_the_near_atoms": 0.93, "largest_shares": {"Al265": 0.57}}], "included_correction_for_periodic_images_eV": 0.51}], "higher_forms_with_the_passivant": {"charge 0": {"r²SCAN": [{"eV_higher": 0.62, "net_spin_moment_mu_B": 0, "new_bonds_angstrom": {"N3–Al265": 1.88, "N37–Al265": 1.76, "O260–Al265": 1.68}}]}}, "charges_tried_and_not_held_with_the_passivant": {"r²SCAN": {"−2": "the charge or a change of bonds went elsewhere in the stack"}}, "run_times": ["r²SCAN relaxation in our DFT code, 23 runs (263 to 264 atoms): 37 to 788 s each on 16 vCPUs (AMD EPYC, Intel Xeon, Intel Xeon 6975P-C).", "search of the defect's forms with the learned potential PET-MAD, 2 runs (263 atoms): 337 to 622 s each on 16 vCPUs (AMD EPYC).", "r²SCAN single point with a search for lower states in our DFT code, 6 runs (263 to 264 atoms): 81 to 395 s each on 16 vCPUs (AMD EPYC, Intel Xeon).", "r²SCAN rough single points on the proposed forms in our DFT code, 5 runs (263 atoms): 39 to 227 s each on 16 vCPUs (AMD EPYC, Intel Xeon).", "HSE06 relaxation in our DFT code, 2 runs (263 to 264 atoms): 22 to 40 s each on one H200.", "HSE06 single point with a search for lower states in our DFT code, 3 runs (263 to 264 atoms): 28 to 40 s each on one H200.", "HSE06 relaxation in our DFT code, 6 runs (263 atoms): 174 to 1,572 s each on 16 vCPUs (AMD EPYC, Intel Xeon).", "HSE06 single point with a search for lower states in our DFT code (263 atoms): 30 s on one H100.", "HISS single point with a search for lower states in our DFT code, 4 runs (263 to 264 atoms): 47 to 62 s each on one H200.", "TASK single point with a search for lower states in our DFT code, 7 runs (263 to 264 atoms): 85 to 294 s each on 16 vCPUs (AMD EPYC, Intel Xeon).", "HSE06 single point with a search for lower states in our DFT code, 3 runs (263 atoms): 492 to 2,204 s each on 32 vCPUs (AMD EPYC, Intel Xeon).", "HISS single point with a search for lower states in our DFT code, 3 runs (263 atoms): 589 to 1,067 s each on 32 vCPUs (AMD EPYC, Intel Xeon)."]}